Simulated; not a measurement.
{"formula": "CrCo5", "space_group": "C2/m", "property": "plasma frequency and Fermi velocity", "method": {"name": "r²SCAN", "program": "The DFT code and BoltzTraP2 26.3.1", "known_error": "In our tests on 28 metals, its plasma frequencies missed the measured ones by 13% in the median and were mostly too high, most of all in the magnets Fe and FeSn, at 1.7 and 2.6 times the measured."}, "notes": ["BoltzTraP2 interpolated the bands from 2341 irreducible k-points. The sums over the Fermi surface are at 300 K, without spin–orbit coupling. The plasma frequency is Drude's, unscreened. All electrons are taken to have one mean free path λ, which isn't calculated. Correlations that make electrons heavier are left out.", "These are the figures of the magnetic order that is given, and can change much with that order.", "The remaining notes are on the crystal's structure and ground state.", "r²SCAN puts the magnetic metals Cr, Fe and Co too low in energy beside many of their compounds, so one that has been made can seem unstable, most of all where that element is among its competing phases.", "r²SCAN can give a metal moments that are too large, or that the real one lacks, and can choose the wrong order."], "structure": {"cell": {"a": 7.982, "b": 3.522, "c": 5.015, "beta": 109.11}, "sites": [["Cr", "2a", 0, 0, 0], ["Co", "2c", 0, 0, 0.5], ["Co", "4i", 0.3306, 0, 0.6603], ["Co", "4i", 0.3344, 0, 0.1735]], "relaxed_in": "r²SCAN", "starting_structure": "a calculated one from the Alexandria database"}, "values": {"plasma_frequency_eV": 4.89, "rms_fermi_velocity_1e5_m_per_s": 3.23, "resistivity_times_mean_free_path_1e-16_ohm_m2": 7.65, "lowest_plasma_frequency_eV": 4.32, "highest_plasma_frequency_eV": 5.22, "resistivity_times_mean_free_path_along_best_axis_1e-16_ohm_m2": 6.58, "resistivity_times_mean_free_path_along_worst_axis_1e-16_ohm_m2": 9.29, "spin_polarisation_of_current_percent": 0}, "ground_state": {"method": "r²SCAN", "program": "dft", "energy_above_hull_meV_per_atom": 147, "magnetic_order": "ferrimagnetic"}, "notes_on_the_results": {"notes": ["The plasma frequency is 5.22 eV along b, 5.09 at 6° from a and 4.32 at 6° from the normal to the ab plane, with a root mean square of 4.89.", "The resistivity times λ is 6.58 × 10⁻¹⁶ Ω m² along b, 7.54 at 7° from a and 9.29 at 7° from the normal to the ab plane, with a harmonic mean of 7.65.", "The mean plasma frequency is 3.47 eV for the majority spin and 3.45 eV for the minority spin, which add in squares. In these sums the two spins have 0.17 and 0.81 states per eV and atom, with root-mean-square velocities of 5.49 and 2.51 × 10⁵ m/s. With one relaxation time, the current's spin polarisation is 0%."]}, "run_times": {"this_property": ["r²SCAN single point with band energies, 9 runs (6 atoms, 1,470 k-points, spin-polarised): from 16 s (bands at 413 k-points) to 60 s (bands at 352 k-points) on 16 vCPUs, summing to 4.5 min.", "BoltzTraP2, band interpolation and Boltzmann transport, 3 runs (6 atoms, 14 bands): from 12 s (352 irreducible k-points) to 40 s (2,341 irreducible k-points) on 4 vCPUs (AMD EPYC), summing to 64 s.", "Together these used 77 vCPU-minutes."]}}